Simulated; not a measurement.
{"formula": "PbSe", "space_group": "Pm-3m", "property": "orbital make-up of the electronic states", "method": {"name": "r²SCAN+rVV10, with Löwdin's projections of the states", "program": "our DFT code", "known_error": "In our tests on 61 crystals, our DFT code and VASP agreed within 0.05 eV on a centre and 1 point on a share nine times in ten, but another choice of orbitals often changes a share by 10 to 60% of itself, and typically moves a centre by 0.1 eV, or by 0.3 for an early metal's d and 0.7 for a metal's p."}, "notes": ["Our DFT code projects the states on free atoms' orbitals, made orthogonal by Löwdin's method, and our own script averages over energy, so counts and shares are approximate.", "A shell's centre is the mean energy of the middle 80% of its filled states, over all its element's atoms, and its marks are the means around their 10% and 90% points. Its count includes its share of the bonds, so a formally empty shell has one too.", "Energies are from the Fermi level, and states are counted down to −17 eV. A shell may have gaps between its marks, so its centre is a mean and needn't be a level. Weight in a distant band can pull a mark far out, and the centre too.", "Densities of states are of both spins, and are converged to about 5%, except beside narrow peaks and in dips. Those at the Fermi level are averaged over about 0.1 eV, so beside a steep edge they take in its tail.", "The rest of the states lies in shells that aren't named, such as most elements' outer s, or in no orbital, as between the atoms.", "These states are calculated without spin–orbit coupling, which would split Pb 6p and Se 4p."], "values": {"filled_shells": {"Pb 6s": {"electrons_per_atom": 1.9, "centre_eV": -7.6, "lower_mark_eV": -9.3, "upper_mark_eV": -2.3}, "Pb 6p": {"electrons_per_atom": 1.6, "centre_eV": null, "lower_mark_eV": null, "upper_mark_eV": -1.1}, "Se 4p": {"electrons_per_atom": 4.6, "centre_eV": -1.93, "lower_mark_eV": -4.8, "upper_mark_eV": -0.4}}, "states_at_the_fermi_level_per_eV_per_atom": 0.31, "mean_states_per_eV_per_atom_in_ranges_from_the_fermi_level": {"−1.5 to 0 eV": 0.79, "−0.3 to 0 eV": 0.73, "0 to 0.3 eV": 0.14, "0 to 1.5 eV": 0.16}, "shares_at_the_fermi_level_percent": {"Se 4p": 70, "Pb 6p": 20, "Pb 6s": 9, "the rest": 1}, "states_at_the_fermi_level_per_eV_per_atom_of_its_element": {"Pb 6s": 0.053, "Pb 6p": 0.12, "Se 4p": 0.43}}, "structure": {"cell": {"a": 3.739}, "sites": [["Pb", "1a", 0, 0, 0], ["Se", "1b", 0.5, 0.5, 0.5]], "relaxed_in": "r²SCAN+rVV10", "starting_structure": "a calculated one from the Materials Project"}, "ground_state": {"method": "r²SCAN+rVV10", "program": "our DFT code", "energy_above_hull_meV_per_atom": 238, "magnetic_order": "none"}, "notes_on_the_results": {"notes": ["Part of Pb 6p lies far down, among the s bands, which pull its lower mark down to −12.3 eV, and can pull its centre too, which comes out at −4.04 eV, so neither is given as a value.", "Within 1.5 eV of the Fermi level the density of states, per eV and atom and averaged over about 0.1 eV, is highest (1.03) at −0.30 eV. Within 1.5 eV of the Fermi level it is lowest (0.093) at +0.30 eV.", "The remaining notes are on the crystal's structure and ground state.", "The crystal lies 238 meV per atom above another structure of this formula, a measured one (COD 9011360) in space group Fm-3m.", "Spin–orbit coupling takes the ground state's density of states at the Fermi level from 0.31 to 0.41 per eV per atom."]}, "run_times": {"this_property": ["Our DFT code, r²SCAN+rVV10 single point with density of states (2 atoms, 10×10×10 k-mesh, 18×18×18 k-mesh for the density of states): 6 s on 4 vCPUs (AMD EPYC)."]}}